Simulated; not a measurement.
{"formula": "LiBaB9O15", "space_group": "R-3c", "property": "the gap in a hybrid whose share of exact exchange follows the crystal's screening", "method": {"name": "a dielectric-dependent hybrid, starting from the crystal as relaxed in r²SCAN", "program": "dft", "run_in": "DD-r²SCANH with spin–orbit coupling", "in_general": "DD-r²SCANH is r²SCAN with a share 1/ε∞ of exact exchange at every range. Elements beyond Ni bring spin–orbit coupling, except beside some lanthanides. Zero-point motion, narrowing wide gaps by up to 1 eV, is omitted. Allowing for both, over 39 solids (Riemelmoser et al., 2026, Nat. Commun. 17, 8323) its mean error was 0.1 eV for gaps under 4.5 eV and 0.4 above. HSE06 rivals it only below 2 eV. The DFT code gives the permittivity and the levels, and our own scripts find the band edges among them.", "caveats": ["This hybrid has no fitted number, but its authors chose r²SCAN as its base by agreement with measured band gaps, and this crystal may have been among those compared."]}, "notes": ["The DFT code calculated the crystal as relaxed in r²SCAN, with no atom moved, in the dielectric-dependent hybrid DD-r²SCANH, which here is r²SCAN with 41.7% exact exchange at every range."], "values": {"band_gap_by_DD-r²SCANH_in_eV": 9.9, "excess_of_the_least_direct_gap_over_the_band_gap_by_DD-r²SCANH_in_eV": 0, "electronic_permittivity_by_r²SCAN": 2.4}, "structure": {"cell": {"a": 11.019, "c": 17.066}, "sites": [["Li", "6a", 0, 0, 0.25], ["Ba", "6b", 0, 0, 0], ["B", "18e", 0.4309, 0, 0.25], ["B", "36f", 0.0652, 0.2688, 0.1888], ["O", "18e", 0.1725, 0, 0.25], ["O", "36f", 0.0158, 0.2686, 0.9723], ["O", "36f", 0.1056, 0.5513, 0.7936]], "relaxed_in": "r²SCAN", "starting_structure": "a measured one from the Crystallography Open Database"}, "notes_on_the_results": {"notes": ["That share is the inverse of the electronic permittivity, which by perturbation theory in r²SCAN is 2.40, the mean of the principal values 2.38, 2.38 and 2.43.", "Band gap in DD-r²SCANH, with spin–orbit coupling: 9.90 eV, direct, at Γ. Without the coupling the band gap is the same. The change that the coupling makes was found on a coarser k-mesh."]}, "run_times": {"this_calculation": ["r²SCAN DFPT permittivity and Born charges with their ground state (52 atoms, 3×3×3 k-mesh, further k-points of its own for the field's response): 15 s on 16 vCPUs (AMD EPYC).", "r²SCAN-based global hybrid single point with band energies, 2 runs (52 atoms, bands at 3 k-points): 1.9 min (9 k-points) and 6.5 min (3×3×3 k-mesh) on 16 vCPUs (AMD EPYC).", "r²SCAN+SOC single point with band energies (52 atoms, 3×3×3 k-mesh, with a search for the band edges over many further k-points): 30 s on 16 vCPUs (Intel Xeon).", "r²SCAN-based global hybrid+SOC single point (52 atoms, 9 k-points): 5.2 min on 32 vCPUs (AMD EPYC).", "Together these used 5.2 vCPU-hours."]}}